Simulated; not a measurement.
{"formula": "CaHf3Zr2N6", "space_group": "C2/m", "property": "band gap", "method": {"name": "HSE06, without phonons or spin–orbit coupling", "program": "dft", "known_error": "In our tests HSE06 closed several narrow gaps, of up to 0.3 eV, and an optical one of 0.75 eV. A zero can also be false where the real crystal has a lower symmetry."}, "notes": ["The calculation keeps the crystal's symmetry, so it could miss a gap that needs orbitals or charges to order, or atoms to pair."], "structure": {"cell": {"a": 14.216, "b": 3.228, "c": 6.53, "beta": 103.79}, "sites": [["Ca", "2a", 0, 0, 0], ["Hf", "2c", 0, 0, 0.5], ["Hf", "4i", 0.334, 0, 0.1691], ["Zr", "4i", 0.33, 0, 0.6592], ["N", "4i", 0.1616, 0, 0.5919], ["N", "4i", 0.1727, 0, 0.0781], ["N", "4i", 0.4985, 0, 0.2685]], "relaxed_in": "r²SCAN", "starting_structure": "a calculated one from the Alexandria database"}, "values": {"band_gap_eV": 0.0}, "ground_state": {"method": "r²SCAN", "program": "dft", "energy_above_hull_meV_per_atom": 32, "band_gap_eV": 0.0, "band_gap_with_spin_orbit_eV": 0.0, "magnetic_order": "none"}, "run_times": {"this_property": ["HSE06 single point with band energies (12 atoms, 108 k-points, bands at 12 k-points): 47 s on 16 vCPUs (AMD EPYC)."]}}